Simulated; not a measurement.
{"formula": "Mg3Ti3In2", "space_group": "Pm", "property": "relaxed structure and formation energy", "method": {"name": "r²SCAN", "program": "dft", "known_error": "On alloys and other crystals with few anions or none in our tests, it missed measured formation enthalpies by 0.05 eV per atom and volumes by 1.5% on average. Its competing phases and elements may have used any of our builds. Put on one zero, their energies agreed within 0.13 meV per atom in nine of ten, but about one magnetic run in fifty ended in another state."}, "notes": ["A learned potential took the relaxation's first steps, and DFT finished it. No distortion of lower symmetry was looked for, except any that an order of spins or orbitals brings, so the crystal may be unstable against one.", "The hull is built from a list of measured and predicted phases of these elements, in the same method. Most of those were relaxed by a learned potential and then loosely by DFT, which in a few left the potential's cell as it was.", "In our tests the cohesive energies of 22 transition metals missed by 0.4 eV per atom on average, and a compound carries its elements' errors in proportion.", "The states at the Fermi level are averaged over about 0.1 eV.", "A label such as Mg1 counts that element's sites, in the structure's order.", "The formation energy is relative to hcp Mg, ω-Ti (lower in r²SCAN than its usual form) and tetragonal In.", "Our list of phases has no other structure of this formula, so none was compared.", "r²SCAN can give a metal moments that are too large, or that the real one lacks, and can choose the wrong order."], "caution": "Some of these results are doubtful; see the notes after them.", "structure": {"cell": {"a": 6.058, "b": 4.899, "c": 6.09, "beta": 119.1}, "sites": [["Mg", "1a", 0, 0, 0], ["Mg", "1a", -0.0017, 0, 0.4883], ["Mg", "1b", 0.3287, 0.5, 0.6668], ["Ti", "1a", 0.4886, 0, 0.4753], ["Ti", "1b", 0.349, 0.5, 0.1881], ["Ti", "1b", 0.8231, 0.5, 0.1667], ["In", "1a", 0.4985, 0, 0.9958], ["In", "1b", 0.8291, 0.5, 0.6724]], "relaxed_in": "r²SCAN", "before_relaxation": {"source": "a calculated one from the Open Quantum Materials Database", "space_group": "Pm", "cell": {"a": 6.038, "b": 4.868, "c": 6.061, "beta": 118.55}, "sites": [["Mg", "1a", 0, 0, 0], ["Mg", "1a", 0.0051, 0, 0.4901], ["Mg", "1b", 0.3287, 0.5, 0.6679], ["Ti", "1a", 0.4904, 0, 0.4692], ["Ti", "1b", 0.3351, 0.5, 0.1854], ["Ti", "1b", 0.8184, 0.5, 0.1688], ["In", "1a", 0.4989, 0, 0.9953], ["In", "1b", 0.8254, 0.5, 0.671]]}}, "values": {"formation_energy_eV_per_atom": -0.105, "energy_above_hull_meV_per_atom": 51, "cohesive_energy_eV_per_atom": 3.1, "band_gap_eV": 0.0, "states_at_fermi_level_per_eV_per_atom": 0.46, "unenhanced_sommerfeld_coefficient_mJ_per_K2_per_mol_of_atoms": 1.09, "density_g_per_cm3": 4.69, "volume_Å3_per_atom": 19.74, "magnetic_order": "antiferromagnetic", "kind_of_order_is_decided_in_this_method": false, "net_moment_μB_per_formula_unit": 0.0, "dimensions_of_bonding": 3, "is_polar": true, "nearest_neighbours_Å": {"Ti–Ti": 2.89, "Ti–In": 2.95, "Mg–Ti": 2.97, "Mg–Mg": 2.98}, "neighbours": {"Mg1 and Mg3": "6 Ti at 2.97 to 3.19 Å, 2 Mg at 2.98 to 3.11 Å and 4 In at 3.01 to 3.04 Å [anticuboctahedron]", "Mg2": "4 Mg (1 at 2.98, 2 at 3.01 and 1 at 3.11 Å), 4 Ti (2 at 2.99, 1 at 3.01 and 1 at 3.05 Å) and 4 In (1 at 3.05, 2 at 3.07 and 1 at 3.10 Å) [anticuboctahedron]", "Ti1": "2 Ti at 2.89 Å, 4 In (1 at 2.95, 2 at 3.05 and 1 at 3.14 Å) and 6 Mg at 2.97 to 3.19 Å [anticuboctahedron]", "Ti2": "4 Ti (2 at 2.89, 1 at 2.94 and 1 at 3.12 Å), 4 In (1 at 2.97, 2 at 3.04 and 1 at 3.19 Å) and 4 Mg (1 at 2.98, 2 at 3.07 and 1 at 3.12 Å) [anticuboctahedron]", "Ti3": "2 Ti at 2.94 and 3.12 Å, 6 Mg at 2.99 to 3.10 Å and 4 In (2 at 2.99, 1 at 3.03 and 1 at 3.06 Å) [anticuboctahedron]", "In1": "6 Ti at 2.95 to 3.14 Å and 6 Mg at 3.01 to 3.10 Å [anticuboctahedron]", "In2": "6 Ti at 2.97 to 3.19 Å and 6 Mg (3 at 3.01, 1 at 3.04 and 2 at 3.07 Å) [anticuboctahedron]"}, "lowest_mixture_of_other_formulas": [{"formula": "Ti2In", "space_group": "I4/mmm", "share_of_atoms": 0.562, "formation_energy_eV_per_atom": -0.227, "structure_is_from": "OQMD"}, {"formula": "Mg3In", "space_group": "Pm-3m", "share_of_atoms": 0.25, "formation_energy_eV_per_atom": -0.111, "structure_is_from": "the Materials Project"}, {"formula": "Mg", "share_of_atoms": 0.188}], "energy_above_that_mixture_meV_per_atom": 51}, "notes_on_the_results": {"notes": ["The magnetic order is undecided, since the lowest states are too close to rank with confidence."]}, "run_times": {"relaxation_and_ground_state": ["The learned potential PET-MAD, first guess at the structure, which DFT may not use (8 atoms): 8 s on 4 vCPUs (AMD EPYC).", "r²SCAN single point, 2 runs (8 atoms): 14 s (64 k-points, spin-polarised) and 20 s (288 k-points, light settings) on 4 vCPUs (Intel Xeon).", "r²SCAN single point, 30 runs (spin-polarised): from 13 s to 3.1 min (both of those: 16 atoms, 168 k-points, light settings) on 16 vCPUs (Intel Xeon), summing to 18 min.", "r²SCAN relaxation, 2 runs (spin-polarised): 21 s (8 atoms, 240 k-points, 5 steps) and 27 s (16 atoms, 120 k-points, 6 steps) on 16 vCPUs (Intel Xeon).", "r²SCAN single point with band energies (16 atoms, 288 k-points, bands at 234 k-points, spin-polarised): 1.8 min on 16 vCPUs (Intel Xeon).", "Together these used 5.5 vCPU-hours."]}}